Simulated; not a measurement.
{"material": "Cu2Sb", "structure_type": "space group P4/nmm", "space_group": "P4/nmm (129)", "method": "Plane-wave PAW DFT, on a perfect, fully ordered crystal. r²SCAN, PBEsol and RPBE each relaxed it at 0 K within its space group, and searched its primitive cell for a lower electronic or magnetic state. Each keeps its own lattice. The main method is r²SCAN, whose lattice and moments any further method takes, with no such search. Spin–orbit coupling is left out unless it's named. Each film or square line is a flawless single crystal at 295 K, with the bulk's bands, and with walls that are assumed to scatter every electron diffusely. Grain boundaries, liners, surface states and confinement are left out, so the narrowest widths only show that model's limit. It's solved in the relaxation-time approximation, in which each state takes the transport time of the nearest patch of the Fermi surface in the bulk's full Boltzmann solution for scattering by phonons. A mean is over 192 evenly spread orientations, as for long grains in series.", "lab_check": "This model passed its lab check on elemental metals' films. With diffuse faces the main method differed from 16 measured rises in resistivity of thin single-crystal films, of 6 elemental metals and nearly all from one laboratory, by 39% on average (12 too low), where our limit for passing is 50%, and gave about half of the one magnet's. It differed from 12 less certain values by a factor of 1.5 on average. An earlier study of this model missed a stricter limit on more films. Lines are unchecked. No compound has a firm check.", "conventional_cell_by_method": {"r²SCAN": {"a_A": 4.0033, "c_A": 6.0457}, "PBEsol": {"a_A": 3.9593, "c_A": 6.0397}, "RPBE": {"a_A": 4.0793, "c_A": 6.2101}}, "primitive_cell_in_r²SCAN": {"vectors_A": [[4.0033, 0.0, 0.0], [0.0, 4.0033, 0.0], [0.0, 0.0, 6.0457]], "fractional_sites": [["Cu", 0.0, 0.0, 0.0], ["Cu", 0.5, 0.5, 0.0], ["Cu", 0.5, 0.0, 0.2653], ["Cu", 0.0, 0.5, 0.7347], ["Sb", 0.5, 0.0, 0.7023], ["Sb", 0.0, 0.5, 0.2977]]}, "largest_difference_from_a_fuller_solution_on_the_Cartesian_axes_at_5_to_20_nm_percent": {"r²SCAN": 1.6, "PBEsol": 1.0, "RPBE": 1.3, "r²SCAN with spin–orbit coupling": 1.7}, "widths_nm": [2, 3, 4, 5, 7, 10, 15, 20, 30, 50], "mean_resistivity_uohm_cm": {"r²SCAN": {"bulk": 9.5, "film": [34.2, 26.9, 23.0, 20.5, 17.5, 15.2, 13.3, 12.3, 11.3, 10.5], "line": [66.3, 47.7, 38.3, 32.6, 25.9, 20.9, 17.0, 15.0, 13.1, 11.5]}, "PBEsol": {"bulk": 9.01, "film": [32.2, 25.4, 21.7, 19.4, 16.6, 14.4, 12.6, 11.6, 10.7, 9.98], "line": [62.2, 44.8, 36.0, 30.7, 24.5, 19.8, 16.1, 14.2, 12.4, 10.9]}, "RPBE": {"bulk": 12.2, "film": [37.2, 29.7, 25.7, 23.2, 20.1, 17.8, 15.8, 14.9, 13.9, 13.2], "line": [67.8, 49.6, 40.3, 34.7, 28.2, 23.3, 19.4, 17.5, 15.6, 14.2]}, "r²SCAN with spin–orbit coupling": {"bulk": 10.1, "film": [35.7, 28.1, 24.0, 21.5, 18.4, 15.9, 14.0, 12.9, 11.9, 11.1], "line": [69.0, 49.7, 39.9, 34.0, 27.1, 21.9, 17.8, 15.8, 13.7, 12.2]}}, "least_and_most_of_the_orientations_tried_in_r²SCAN_uohm_cm": {"film": {"5 nm": [16.5, 27.1], "10 nm": [12.9, 19.3], "20 nm": [10.8, 15.2]}, "line": {"5 nm": [27.3, 46.8], "10 nm": [18.0, 28.4], "20 nm": [13.2, 19.3]}}, "by_top_face_in_r²SCAN_uohm_cm": {"(001), with the current along [100]": {"film": {"5 nm": 16.5, "10 nm": 12.9, "20 nm": 10.8}, "line": {"5 nm": 29.3, "10 nm": 18.9, "20 nm": 13.5}}, "(001), with the current at right angles to [100]": {"film": {"5 nm": 16.5, "10 nm": 12.9, "20 nm": 10.8}, "line": {"5 nm": 29.3, "10 nm": 18.8, "20 nm": 13.5}}, "(100), with the current along [010]": {"film": {"5 nm": 19.9, "10 nm": 14.4, "20 nm": 11.4}, "line": {"5 nm": 29.2, "10 nm": 18.8, "20 nm": 13.5}}, "(100), with the current at right angles to [010]": {"film": {"5 nm": 26.8, "10 nm": 19.3, "20 nm": 15.2}, "line": {"5 nm": 46.7, "10 nm": 28.3, "20 nm": 19.2}}, "(110), with the current along [1-10]": {"film": {"5 nm": 17.7, "10 nm": 13.3, "20 nm": 10.9}, "line": {"5 nm": 27.9, "10 nm": 18.1, "20 nm": 13.2}}, "(110), with the current at right angles to [1-10]": {"film": {"5 nm": 27.0, "10 nm": 19.3, "20 nm": 15.2}, "line": {"5 nm": 46.8, "10 nm": 28.4, "20 nm": 19.3}}, "(101), with the current along [010]": {"film": {"5 nm": 19.2, "10 nm": 14.0, "20 nm": 11.2}, "line": {"5 nm": 29.4, "10 nm": 19.0, "20 nm": 13.6}}, "(101), with the current at right angles to [010]": {"film": {"5 nm": 21.5, "10 nm": 16.3, "20 nm": 13.4}, "line": {"5 nm": 35.6, "10 nm": 23.2, "20 nm": 16.8}}, "(111), with the current along [1-10]": {"film": {"5 nm": 18.3, "10 nm": 13.5, "20 nm": 11.0}, "line": {"5 nm": 28.1, "10 nm": 18.2, "20 nm": 13.2}}, "(111), with the current at right angles to [1-10]": {"film": {"5 nm": 22.5, "10 nm": 17.1, "20 nm": 14.0}, "line": {"5 nm": 39.9, "10 nm": 25.1, "20 nm": 17.6}}}, "mean_resistivity_of_a_10_nm_line": {"range_across_methods_as_percent_of_their_mean": 16.0, "over_copper's_in_the_same_functional": {"r²SCAN": 2.58, "PBEsol": 2.46, "RPBE": 2.68, "r²SCAN with spin–orbit coupling": 2.7}}, "mean_resistivity_of_a_5_nm_line": {"range_across_methods_as_percent_of_their_mean": 12.0, "over_copper's_in_the_same_functional": {"r²SCAN": 2.24, "PBEsol": 2.14, "RPBE": 2.25, "r²SCAN with spin–orbit coupling": 2.34}}, "run_times": ["r²SCAN relaxation of the crystal, with a search for lower electronic states, in the DFT code (6 atoms): 165 s on 32 vCPUs (Intel Xeon).", "PBEsol relaxation of the crystal, with a search for lower electronic states, in the DFT code (6 atoms): 41 s on 32 vCPUs (AMD EPYC).", "RPBE relaxation of the crystal, with a search for lower electronic states, in the DFT code (6 atoms): 61 s on 32 vCPUs (AMD EPYC 9755).", "r²SCAN phonons and phonon-limited resistivity, in the DFT code (6 atoms): 2,079 s on 32 vCPUs (Intel Xeon).", "PBEsol phonons and phonon-limited resistivity, in the DFT code (6 atoms): 421 s on 32 vCPUs (Intel Xeon).", "RPBE phonons and phonon-limited resistivity, in the DFT code (6 atoms): 425 s on 32 vCPUs (AMD EPYC).", "r²SCAN with spin–orbit coupling phonons and phonon-limited resistivity, in the DFT code (6 atoms): 226 s on one H100."]}